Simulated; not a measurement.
{"formula": "Ta2Ir2SnSi", "space_group": "Pm", "property": "Bader charges", "method": {"name": "r²SCAN, with Bader's analysis of the density", "program": "our DFT code", "known_error": "In our tests on over 100 crystals, our DFT code's and VASP's mean charges of an element differed by 0.01 e in the median, and by about 0.3 e at most, in perchlorates, where our DFT code's match a calculation with all the electrons."}, "notes": ["Sites are numbered by element in the order of the structure's list, and are given only where an element's atoms differ by 0.05 e or more.", "A Bader charge is not an oxidation state: in a salt it's usually smaller, and in an alloy it also counts how the atoms share the space.", "Our own script averages the atoms' charges, and gives any maximum of the density on a bond between two like atoms of a non-metal or metalloid to those atoms.", "The values leave out spin–orbit coupling.", "The remaining notes are on the crystal's structure and ground state.", "In an intermetallic compound, boride, carbide or silicide of a transition metal, the gap in r²SCAN can be too wide as well as too narrow."], "structure": {"cell": {"a": 10.49, "b": 4.279, "c": 10.511, "beta": 109.46}, "sites": [["Ta", "1a", 0, 0, 0], ["Ta", "1a", 0.2433, 0, 0.7532], ["Ta", "1a", 0.4924, 0, 0.487], ["Ta", "1a", 0.7507, 0, 0.247], ["Ta", "1b", 0.1212, 0.5, 0.3647], ["Ta", "1b", 0.3694, 0.5, 0.1214], ["Ta", "1b", 0.6266, 0.5, 0.8763], ["Ta", "1b", 0.8677, 0.5, 0.6211], ["Ir", "1a", 0.0007, 0, 0.2415], ["Ir", "1a", 0.2413, 0, 0.9996], ["Ir", "1a", 0.497, 0, 0.7476], ["Ir", "1a", 0.7364, 0, 0.4872], ["Ir", "1b", 0.1184, 0.5, 0.6333], ["Ir", "1b", 0.3683, 0.5, 0.3602], ["Ir", "1b", 0.6326, 0.5, 0.1302], ["Ir", "1b", 0.8799, 0.5, 0.8802], ["Sn", "1a", 0.4979, 0, -0.0001], ["Sn", "1a", 0.7474, 0, 0.746], ["Sn", "1a", 0.9965, 0, 0.4962], ["Sn", "1b", 0.3685, 0.5, 0.6189], ["Si", "1a", 0.2462, 0, 0.2441], ["Si", "1b", 0.1202, 0.5, 0.8749], ["Si", "1b", 0.6209, 0.5, 0.368], ["Si", "1b", 0.8747, 0.5, 0.1223]], "relaxed_in": "r²SCAN", "starting_structure": "a calculated one from the Open Quantum Materials Database"}, "values": {"mean_charges_e": {"Ta": 1.57, "Ir": -1.9, "Sn": 0.35, "Si": 0.31}, "charges_of_unlike_sites_e": {"Ta1": 1.64, "Ta2": 1.56, "Ta3": 1.57, "Ta4": 1.6, "Ta5": 1.54, "Ta6": 1.58, "Ta7": 1.52, "Ta8": 1.52, "Si1": 0.31, "Si2": 0.34, "Si3": 0.32, "Si4": 0.27}, "mean_basin_volumes_Å3": {"Ta": 14.6, "Ir": 23.8, "Sn": 19.2, "Si": 15.3}}, "ground_state": {"method": "r²SCAN", "program": "our DFT code", "energy_above_hull_meV_per_atom": 47, "magnetic_order": "none"}, "run_times": {"this_property": ["Our DFT code, r²SCAN single point with Bader charges (24 atoms, 84 k-points): 64 s on 16 vCPUs (Intel Xeon)."]}}